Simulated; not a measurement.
{"step": "CH3* → CH2* + H*", "covered_by": "CH3*, 8 in the cell, or 8.5 a nm²", "face": "NiAl(110)", "about": "Part of a network of reactions for the thermal atomic layer deposition of NiAl on itself. The slab was cut from the crystal at rev-vdW-DF2's lattice (a = 2.881 Å), and is 6.2 Å thick, with its lowest 50% of atoms held and Al and Ni outermost. In rev-vdW-DF2 it had the lowest surface energy of 8 endings of 5 low-index faces that aren't polar, each in its smallest cell, at chemical potentials midway between those of the film's equilibria with its two neighbouring solids. In rev-vdW-DF2's tests of this slab with Cl, CO and an adatom, a finer k-mesh than the energies' moved an energy of adsorption by up to 0.02 eV (1.2%), a wider cell (where the site was the same) by 0.01 eV (1.1%), and more held layers by 0.04 eV (2.9%), where the percentages are of those energies' mean size.", "method": "Plane-wave PAW DFT in our DFT code. rev-vdW-DF2 made the structures and vibrations, from starts that learned potentials proposed, and r²SCAN+rVV10, optB88-vdW and RPBE are single points on those structures. optB88-vdW is close kin to rev-vdW-DF2, so their agreement shows little. RPBE has no dispersion, so it binds large fragments too weakly, to the slab and to each other. A star marks what is adsorbed. Energies are electronic, with no zero-point energy unless they say so. PET-MAD ran with D3 dispersion. The slab is Al32Ni32, with its lowest 32 atoms held, in a cell of 0.94 nm² by 22.5 Å, with a dipole correction. Its k-mesh is 2×2 shifted for structures and 3×3 for energies, which are extrapolated from a Gaussian smearing of 0.2 eV. Each energy had a search for lower electronic states. rev-vdW-DF2's also tested for a magnet, and the other methods have spin only where it found one. In a bond or a structure the slab's atoms are marked (s) and the layer's (l), and z is from the slab's highest atom under the layer alone. Atoms count as bonded within 1.22 times the sum of their covalent radii plus 0.1 Å, and hollows of different stacking aren't told apart. Wavenumbers are with the slab held still, so by the reduced mass the stretch of a bond to one of its atoms is too low, by up to about half where that atom is much the lighter. The layer is held still too, so the stretch of a heavy atom's bond to one of its light atoms can be several times too low. The layer's copies are spectators, and whatever the equation names is added to them. Every structure has that same count, which stay whole on the slab but are arranged anew, and its energy is taken against the layer alone, as its own search arranged it, which needn't be the lowest way. What is added can squeeze the spectators into the rest of a small cell, which can cost more than on a wide face at this coverage. Only a metal atom that is added, bare or in a complex, may bond to spectators, and not if one of its ligands is their like. Any other bond to one counts as another species, and so as another step. Whether such a layer would form, or last at a process's temperature, isn't tested here. Each reactant and product is at its lowest found, in a cell of its own with the whole layer.", "the_layer_alone_in_rev-vdW-DF2": {"copies_by_their_bonds": {"C to 1 Al and 2 Ni": 4, "C to 1 Al": 4}}, "search": "The learned potential PET-MAD began 18 scans and 40 guesses with the bonds half made, tried tops in 64 further arrangements of the spectators, and refined the lowest. DFT tried 3 of its lowest paths, and a lower one may exist. Moves between sites, of the spectators too, are taken to be faster than the step.", "known_errors": ["Against 15 barriers of small molecules on Ru, Rh, Ir and NiAl, derived from measurements (three are those of functionals that match molecular beams, one of them RPBE), the mean absolute error was 0.41 eV (46% of the mean size) in rev-vdW-DF2, 0.50 (55%) in r²SCAN+rVV10, 0.35 (39%) in optB88-vdW and 0.16 (18%) in RPBE. On average rev-vdW-DF2 put the 7 from the gas 0.56 eV (77%) too low, the 5 splittings on the surface 0.29 eV (31%) too low and the 3 recombinations 0.28 eV (22%) too high. In rev-vdW-DF2, 29 differences between them of over 0.2 eV (0.87 on average) were 58% off, and 86% had the right sign. So rev-vdW-DF2 missed our pass mark (0.2 eV and 25%, with differences under 50% off and 85% right in sign). RPBE met it. Trends between faces are barely tested. No measured case had a halogen, a precursor or a large ligand, or was on Mo or a silicide.", "That check is of clean faces. Among spectators only two values were checked, water's binding among O on Ru and CO's barrier to burning among O on Rh (with 0.44 of a layer, against the measured 0.5), and the mean absolute error was 0.18 eV (20% of the mean size) in rev-vdW-DF2, 0.33 (37%) in r²SCAN+rVV10, 0.18 (21%) in optB88-vdW and 0.27 (30%) in RPBE. These are too few for a pass.", "A lower arrangement may exist. A fragment that is no step's reactant has seldom had such a start.", "Of 161 random states and tops on covered faces, a search twice as long from another seed found one lower by over 0.1 eV for 29 (18%), by 1.12 eV at most, and only a higher one for 25. It found one for 1 of the 2 that had none.", "In 14 random cases with no spin in the narrower cells, VASP's r²SCAN+rVV10 gave the saddles' heights over their two ends within 0.008 eV of this program's on average (1.0% of their mean size), and 0.04 eV at worst."], "outcome": "The top is a saddle that was converged on DFT's forces, with a negative curvature along its mode. DFT relaxations from its two sides gave the structures before and after it. Those could stop at 0.05 eV/Å, so either may be a shelf and no true minimum.", "top_above_the_reactants_eV": {"covered": {"rev-vdW-DF2": 0.88, "r²SCAN+rVV10": 0.89, "optB88-vdW": 0.93, "RPBE": 0.96, "range": "0.08 eV, 9% of their mean size (0.05 eV without RPBE)"}, "clean": {"rev-vdW-DF2": 0.87, "r²SCAN+rVV10": 0.89, "optB88-vdW": 0.92, "RPBE": 0.96}}, "top_above_the_products_eV": {"covered": {"rev-vdW-DF2": 0.58, "r²SCAN+rVV10": 0.53, "optB88-vdW": 0.62, "RPBE": 0.63, "range": "0.10 eV, 17% of their mean size (0.09 eV without RPBE)"}, "clean": {"rev-vdW-DF2": 0.48, "r²SCAN+rVV10": 0.53, "optB88-vdW": 0.5, "RPBE": 0.43}}, "reaction_energy_eV": {"covered": {"rev-vdW-DF2": 0.3, "r²SCAN+rVV10": 0.36, "optB88-vdW": 0.3, "RPBE": 0.33, "range": "0.06 eV, 19% of their mean size (0.06 eV without RPBE)", "signs": "agree"}, "clean": {"rev-vdW-DF2": 0.4, "r²SCAN+rVV10": 0.36, "optB88-vdW": 0.43, "RPBE": 0.53}}, "rise_of_the_top_from_the_clean_face_eV": {"rev-vdW-DF2": 0.81, "r²SCAN+rVV10": 0.98, "optB88-vdW": 0.78, "RPBE": 1.16, "range": "0.38 eV, 41% of their mean size (0.20 eV without RPBE)", "signs": "agree"}, "rates": {"about": "By transition-state theory, at kT/h over the highest in free energy of the top and the two sides, with no tunnelling, diffusion or count of equivalent paths. Where two fragments meet, a constant is per site, and is to be multiplied by both coverages. The adsorbate's atoms vibrate harmonically on a rigid slab, with imaginary modes and those under 50 cm⁻¹ raised to that, which understates the entropy of what is loosely bound. They leave out the layer's own vibrations and the entropy of its arrangements.", "°C": [200, 300, 400], "forward": {"rev-vdW-DF2_zero_point_change_to_the_top_eV": -0.18, "rev-vdW-DF2_prefactor_over_the_top_at_300_°C_per_s": "9.1e+12", "log10_rate_constant_per_s": {"rev-vdW-DF2": [5.4, 6.8, 7.8], "r²SCAN+rVV10": [5.3, 6.7, 7.7], "optB88-vdW": [4.9, 6.4, 7.4], "RPBE": [4.6, 6.1, 7.2], "range": [0.8, 0.7, 0.6], "range_without_RPBE": [0.5, 0.4, 0.4]}}, "backward": {"rev-vdW-DF2_zero_point_change_to_the_top_eV": -0.01, "rev-vdW-DF2_prefactor_over_the_top_at_300_°C_per_s": "1.1e+13", "log10_rate_constant_per_s": {"rev-vdW-DF2": [6.8, 8.0, 8.8], "r²SCAN+rVV10": [7.4, 8.4, 9.2], "optB88-vdW": [6.4, 7.6, 8.4], "RPBE": [6.3, 7.6, 8.4], "range": [1.1, 0.8, 0.8], "range_without_RPBE": [1.0, 0.8, 0.8]}}}, "in_rev-vdW-DF2": {"apart": {"CH3*": "C to 1 Al", "CH2*": "C to 1 Al and 2 Ni", "H*": "H to 2 Ni"}, "along_the_path": {"before": {"eV_against_the_top_on_the_structures_mesh": -0.78, "parting_C1–H4_Å": 1.12, "bonded": "C to 1 Al and 2 Ni"}, "top": {"eV_against_the_top_on_the_structures_mesh": 0.0, "parting_C1–H4_Å": 1.89, "bonded": "C to 1 Al and 2 Ni; H to 1 Ni"}, "after": {"eV_against_the_top_on_the_structures_mesh": -0.05, "parting_C1–H4_Å": 2.3, "bonded": "C to 1 Al and 2 Ni; H to 1 Al; H to 1 Al and 1 Ni"}}, "at_the_top": {"bonds_to_the_slab_Å": {"C1–Ni(s)": [2.0, 2.01], "C1–Al(s)": [2.11], "H4–Ni(s)": [1.48]}, "own_bonds_Å": {"C1–H2": 1.11, "C1–H3": 1.1}, "bader_charge_e": -0.78, "bader_charges_e": {"C1": -0.71, "H2": 0.01, "H3": 0.05, "H4": -0.12}, "work_function_eV": {"the_layer_alone": 4.11, "with_it": 4.2}, "wavenumbers_cm-1": "533i 281 353 367 477 504 695 869 1377 1944 2828 2979", "to_the_nearest_spectators_Å": ["H2–H(l) 1.84", "H2–H(l) 2.15", "H4–H(l) 2.15"], "structure_Å": "C1 0.00 0.00 1.02; H2 0.87 -0.33 1.63; H3 -0.76 0.13 1.81; H4 0.20 1.88 1.09; Al(s) 1.31 -0.90 -0.36; Ni(s) 0.40 1.44 -0.31; Ni(s) -1.08 -0.80 -0.47; H(l) 2.53 -0.02 2.36; H(l) 0.88 -2.33 2.41; H(l) -1.16 3.17 2.15"}}, "run_times": ["a search for a fragment's layers with the learned potential PET-MAD (128 atoms): 3,520 s on 16 vCPUs (AMD EPYC).", "anneals by molecular dynamics, and relaxations with a learned potential, and not DFT (96 atoms): 112 s on one shared H100.", "relaxations with a learned potential, and not DFT (96 atoms): 2 s on one shared H100.", "rev-vdW-DF2 relaxation of a slab in our DFT code, 5 runs (96 atoms): 31 to 52 s each on 16 vCPUs (AMD EPYC).", "rev-vdW-DF2 single point on a slab in our DFT code, with a search for lower electronic states, 3 runs (96 to 100 atoms): 23 to 235 s each on 16 vCPUs (AMD EPYC, Intel Xeon).", "a search for a fragment's poses with the learned potential PET-MAD (68 atoms): 103 s on 16 vCPUs (AMD EPYC).", "a search for a step's saddles with the learned potential PET-MAD, 2 runs (68 to 100 atoms): 363 to 1,663 s each on 16 vCPUs (AMD EPYC).", "a search for a fragment's poses among spectators with the learned potential PET-MAD (100 atoms): 485 s on 16 vCPUs (AMD EPYC).", "rev-vdW-DF2 search for a saddle and its ends in our DFT code, with the learned potential PET-MAD choosing the steps (100 atoms): 383 s on 16 vCPUs (AMD EPYC).", "r²SCAN+rVV10 single point on a slab in our DFT code, with a search for lower electronic states, 2 runs (96 to 100 atoms): 78 to 87 s each on 16 vCPUs (AMD EPYC).", "optB88-vdW single point on a slab in our DFT code, with a search for lower electronic states, 2 runs (96 to 100 atoms): 27 to 29 s each on 16 vCPUs (AMD EPYC).", "RPBE single point on a slab in our DFT code, with a search for lower electronic states, 2 runs (96 to 100 atoms): 20 to 22 s each on 16 vCPUs (AMD EPYC).", "rev-vdW-DF2 force constants of an adsorbate by finite differences in our DFT code (100 atoms): 305 s on 16 vCPUs (AMD EPYC)."]}